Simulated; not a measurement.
{"formula": "C11H15CuN3O5", "space_group": "P-1", "property": "band gap", "method": {"name": "HSE06, without phonons or spin–orbit coupling", "program": "dft", "known_error": "In our tests on nine magnetic oxides of copper, HSE06's gap was always wider than the measured one, by 1.4 eV on average."}, "notes": ["The least direct gap is taken within one spin.", "Excitations within a partly filled d shell can absorb light far below this gap.", "Coordinates of k are in the reciprocal axes of the conventional cell.", "The remaining notes are on the crystal's structure and ground state.", "r²SCAN binds monovalent Cu in oxides too weakly against divalent Cu and the metal, by about 0.1 eV for each Cu atom in our test against measurement. So it makes Cu₂O unstable against CuO and Cu, though the real one is stable.", "r²SCAN+rVV10 can choose the wrong magnetic order, or give one to a crystal that really has none."], "caution": "The crystal's structure or ground state is in some doubt; see the notes after the results.", "structure": {"cell": {"a": 7.34, "b": 8.38, "c": 10.66, "alpha": 91.72, "beta": 99.55, "gamma": 105.69}, "sites": [["N", "2i", 0.1473, 0.0433, 0.3749], ["N", "2i", 0.1818, 0.3025, 0.2979], ["N", "2i", 0.3135, 0.5724, 0.8421], ["H", "2i", 0.0444, 0.1687, 0.05], ["H", "2i", 0.07, 0.8797, 0.0909], ["H", "2i", 0.094, 0.9185, 0.3536], ["H", "2i", 0.1374, 0.095, 0.4597], ["H", "2i", 0.1827, 0.3479, 0.3875], ["H", "2i", 0.1807, 0.3745, 0.2227], ["H", "2i", 0.1696, 0.6996, 0.6156], ["H", "2i", 0.239, 0.9437, 0.7497], ["H", "2i", 0.2785, 0.6593, 0.3087], ["H", "2i", 0.2951, 0.0499, 0.9752], ["H", "2i", 0.315, 0.6259, 0.5245], ["H", "2i", 0.4249, 0.7794, 0.6516], ["H", "2i", 0.4523, 0.4988, 0.7044], ["H", "2i", 0.4584, 0.0906, 0.6075], ["H", "2i", 0.4448, 0.2292, 0.142], ["Cu", "2i", 0.1327, 0.4116, 0.9145], ["C", "2i", 0.1574, 0.3711, 0.6622], ["C", "2i", 0.1533, 0.1382, 0.2753], ["C", "2i", 0.3177, 0.5302, 0.7083], ["C", "2i", 0.3054, 0.6683, 0.6203], ["C", "2i", 0.3443, 0.6539, 0.1205], ["C", "2i", 0.3547, 0.0541, 0.7856], ["C", "2i", 0.376, 0.7208, 0.2479], ["C", "2i", 0.3848, 0.1145, 0.911], ["C", "2i", 0.4463, 0.6946, 0.9064], ["C", "2i", 0.4663, 0.7416, 0.0391], ["C", "2i", 0.4775, 0.1373, 0.7064], ["O", "2i", 0.0243, 0.787, 0.0237], ["O", "2i", 0.0526, 0.3051, 0.7422], ["O", "2i", 0.1346, 0.3104, 0.5514], ["O", "2i", 0.1386, 0.0759, 0.1634], ["O", "2i", 0.2062, 0.5154, 0.0844]], "relaxed_in": "r²SCAN+rVV10", "starting_structure": "a measured one from the Crystallography Open Database"}, "values": {"band_gap_eV": 3.41, "gap_type": "indirect, but nearly direct", "valence_top_at": "zone-boundary point k = (0.5, 0, −0.5)", "conduction_bottom_at": "zone-boundary point k = (0, 0.5, 0)", "least_direct_gap_eV": 3.44, "least_direct_gap_at": "zone-boundary point k = (0.5, 0, −0.5)", "sizes_of_the_largest_moments_within_atomic_spheres_μB": {"Cu": 0.73}}, "ground_state": {"method": "r²SCAN+rVV10", "program": "dft", "energy_above_hull_meV_per_atom": 148, "band_gap_eV": 1.83, "magnetic_order": "ferromagnetic", "kind_of_order_is_decided_in_this_method": false}, "notes_on_the_results": {"notes": ["Both edges belong to the minority spin.", "The remaining notes are on the crystal's structure and ground state.", "Its volume ends 6% smaller than in the measured structure from which it began. The calculation leaves out thermal and zero-point expansion.", "The magnetic order is undecided, since the lowest states are too close to rank with confidence."]}, "run_times": {"this_property": ["HSE06 single point with band energies (70 atoms, 12 k-points, bands at 9 k-points, spin-polarised): 2.2 min on 32 vCPUs (Intel Xeon)."]}}